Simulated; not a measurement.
{"formula": "Pt3Sn", "space_group": "Pm-3m", "property": "core-level shift in X-ray photoemission", "of": {"line": "Pt 4f", "reference": "platinum, in space group 225"}, "method": {"name": "r²SCAN without spin–orbit coupling, with a core electron lifted to the Fermi level on one atom in a supercell of 32 atoms, and the valence electrons relaxed (ΔSCF). Our own script subtracts the reference crystal's result", "program": "VASP 6.6.1", "known_error": "In our tests on 43 lines of metals it missed the measured shifts by 0.3 eV on average, and Pd's and Pt's in intermetallics were about 0.6 too high."}, "notes": ["A positive shift is a higher binding energy than the reference's. The initial-state part is from the level's depth in the ground state, and the screening part is positive where the hole is screened less well than in the reference. Satellites, vibrations and surfaces are left out.", "The level's depth is from the crystal's own cell, and the screening part from two runs of the supercell with the same settings, with the hole and without. There the hole's atom is a species of its own, and the others may have softer PAW files.", "The reference was calculated at its measured structure."], "structure": {"cell": {"a": 4.025}, "sites": [["Pt", "3c", 0, 0.5, 0.5], ["Sn", "1a", 0, 0, 0]], "relaxed_in": "r²SCAN", "starting_structure": "a measured one from the Crystallography Open Database"}, "values": {"binding_energy_from_the_fermi_level_eV": 71.51, "binding_energy_shift_eV": 0.44, "initial_state_part_eV": -0.08, "screening_part_eV": 0.51, "counted_from": "the Fermi level", "reference_counted_from": "the Fermi level"}, "measured": ["The measured binding energy of the core level of its Pt atoms is 70.9 eV, for the 4f7/2 line, counted from the Fermi level, by x-ray photoemission, on a single crystal (Hoheisel et al., Physical Review B, 2002)."], "ground_state": {"method": "r²SCAN", "program": "our DFT code", "energy_above_hull_meV_per_atom": 0, "magnetic_order": "none"}, "notes_on_the_results": {"notes": ["The remaining notes are on the crystal's structure and ground state.", "Spin–orbit coupling takes the ground state's density of states at the Fermi level from 0.30 to 0.37 per eV per atom."]}, "run_times": {"this_property": ["VASP, r²SCAN ground state with its core levels, 2 runs: 17 s (1 atom, 24×24×24 k-mesh) and 31 s (4 atoms, 3,456 k-points) on 16 vCPUs.", "VASP, r²SCAN ΔSCF core-level binding energy from a ground state and a core-hole run, 2 runs: 2.3 min (32 atoms, 54 k-points) and 4.8 min (27 atoms, 4×4×4 k-mesh) on 16 vCPUs (AMD EPYC).", "Together these used 2.1 vCPU-hours.", "Its runs, timed or not, include those on its reference."]}}